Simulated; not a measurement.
{"formula": "Y2PtSi3", "space_group": "P6/mmm", "property": "plasma frequency and Fermi velocity", "method": {"name": "r²SCAN", "program": "The DFT code and BoltzTraP2 26.3.1", "known_error": "In our tests on 28 metals, its plasma frequencies missed the measured ones by 13% in the median and were mostly too high, most of all in the magnets Fe and FeSn, at 1.7 and 2.6 times the measured."}, "notes": ["BoltzTraP2 interpolated the bands from 228 irreducible k-points. The sums over the Fermi surface are at 300 K, without spin–orbit coupling. The plasma frequency is Drude's, unscreened. All electrons are taken to have one mean free path λ, which isn't calculated. Correlations that make electrons heavier are left out."], "caution": "The crystal's structure or ground state is in some doubt; see the notes after the results.", "values": {"plasma_frequency_eV": 3.4, "rms_fermi_velocity_1e5_m_per_s": 4.91, "resistivity_times_mean_free_path_1e-16_ohm_m2": 21.8, "lowest_plasma_frequency_eV": 3.27, "highest_plasma_frequency_eV": 3.65, "resistivity_times_mean_free_path_along_best_axis_1e-16_ohm_m2": 18.8, "resistivity_times_mean_free_path_along_worst_axis_1e-16_ohm_m2": 23.7}, "structure": {"cell": {"a": 8.099, "c": 4.12}, "sites": [["Y", "1a", 0, 0, 0], ["Y", "3f", 0.5, 0, 0], ["Pt", "2d", "1/3", "2/3", 0.5], ["Si", "6m", 0.166, 0.332, 0.5]], "relaxed_in": "r²SCAN", "starting_structure": "a calculated one from the Materials Cloud three-dimensional crystals database, as copied in the data set Massive Atomic Diversity"}, "ground_state": {"method": "r²SCAN", "program": "dft", "energy_above_hull_meV_per_atom": 0, "magnetic_order": "none"}, "notes_on_the_results": {"notes": ["The plasma frequency is 3.27 eV in the ab plane and 3.65 along c, with a root mean square of 3.40. On their own k-mesh, these sums have 0.36 states per eV and atom at the Fermi level.", "The resistivity times λ is 23.7 × 10⁻¹⁶ Ω m² in the ab plane and 18.8 along c, with a harmonic mean of 21.8.", "The remaining notes are on the crystal's structure and ground state.", "The crystal's relaxation began in space group P6_3/mmc with 24 atoms in the primitive cell, and ended within 0.03 Å of the higher symmetry of space group P6/mmm.", "Learned potentials relaxed some other structures of this formula and put them higher, and DFT didn't calculate them, so one may still be lower."]}, "run_times": {"this_property": ["r²SCAN single point with band energies (12 atoms, 250 k-points, bands at 42 k-points): 13 s on 4 vCPUs (AMD EPYC).", "r²SCAN single point with band energies, 4 runs (12 atoms, 250 k-points): from 10 s (bands at 90 k-points) to 13 s (bands at 320 k-points) on 16 vCPUs (AMD EPYC), summing to 43 s.", "BoltzTraP2, band interpolation and Boltzmann transport, 3 runs (12 atoms, 5 bands): from 4 s (42 irreducible k-points) to 5 s (228 irreducible k-points) on 4 vCPUs (AMD EPYC), summing to 13 s.", "Together these used 13 vCPU-minutes."]}}